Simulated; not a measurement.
{"formula": "Sr2(CN2)Br2", "space_group": "C2/m", "property": "band gap", "method": {"name": "HSE06, without phonons or spin–orbit coupling, but for the values that name the coupling", "program": "dft"}, "notes": ["Coordinates of k are in the reciprocal axes of the conventional cell."], "values": {"band_gap_eV": 5.19, "gap_type": "indirect", "valence_top_at": "zone-boundary point k = (1, 0, −0.5)", "conduction_bottom_at": "Γ", "least_direct_gap_eV": 5.68, "least_direct_gap_at": "Γ", "band_gap_with_spin_orbit_eV": 5.19}, "structure": {"cell": {"a": 9.942, "b": 4.347, "c": 7.534, "beta": 97.22}, "sites": [["Sr", "4i", 0.3187, 0, 0.2138], ["C", "2a", 0, 0, 0], ["N", "4i", 0.114, 0, 0.9526], ["Br", "4i", 0.3706, 0, 0.6507]], "relaxed_in": "r²SCAN", "starting_structure": "a calculated one, made by putting other elements into a structure from the Materials Project or the Crystallography Open Database and relaxing it with the learned potential PET-OMat"}, "ground_state": {"method": "r²SCAN", "program": "dft", "energy_above_hull_meV_per_atom": 0, "band_gap_eV": 4.56, "magnetic_order": "none"}, "notes_on_the_results": {"notes": ["Spin–orbit coupling doesn't change the gap in r²SCAN on this structure, and so is taken not to change HSE06's."], "on_the_method": {"known_error": "In our tests on ten ionic halides to which it gave 4 to 6 eV, HSE06 was 1.1 to 2.6 eV narrower than the measured band gap."}}, "run_times": {"this_property": ["HSE06 single point with band energies (7 atoms, 30 k-points, bands at 7 k-points): 11 s on 16 vCPUs (Intel Xeon).", "r²SCAN+SOC single point with band energies (7 atoms, 60 k-points, with a search for the band edges over many further k-points): 10 s on 16 vCPUs (Intel Xeon).", "Together these used 5.6 vCPU-minutes.", "Of these, the runs added for a study of the band edges with spin–orbit coupling (methods run: r²SCAN+SOC) used 2.7 vCPU-minutes.", "A calculation may also rest on runs that weren't added for it."]}}